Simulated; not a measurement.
{"formula": "VCrCoPt", "space_group": "Pmmm", "property": "magnetic ground state among collinear orders", "method": {"name": "r²SCAN", "program": "dft", "known_error": "On metals of V to Ni other than oxides and halides in our tests, it told rightly whether a magnet has a net moment or is an antiferromagnet in 82 of 96, made strong magnets' net moments 14% too large on average, and gave moments to 13 of 22 that have no magnetic order. Its competing phases and elements may have used any of our builds. Put on one zero, their energies agreed within 0.13 meV per atom in nine of ten, but about one magnetic run in fifty ended in another state."}, "notes": ["The moments are spins alone, and a site's is that within a sphere whose radius is about 0.4 of its atom's shortest bond.", "The values with spin–orbit coupling rest on a further run, with no atom moved and the spins started along c. All the others leave it out.", "Moments that are too large can reverse the polarisation's sign, as they do in iron.", "r²SCAN puts the magnetic metals Cr, Fe and Co too low in energy beside many of their compounds, so one that has been made can seem unstable, most of all where that element is among its competing phases.", "In our tests r²SCAN made most magnetic metals' net moments too large, a few by over half. A weak moment can be several times too large, and even a large one may not be real."], "caution": "Some of these results are doubtful; see the notes after them.", "values": {"magnetic_order": "ferrimagnetic", "kind_of_order_is_decided_in_this_method": true, "net_moment_μB_per_formula_unit": 2.71, "magnetisation_T": 0.59, "site_moments_μB": {"V": -1.49, "Cr": 2.79, "Co": 1.45, "Pt": 0.03}, "spin_polarisation_at_fermi_level_percent": -3, "with_spin_orbit": {"sizes_of_spin_moments_μB": {"V": 1.47, "Cr": 2.77, "Co": 1.44}, "net_spin_moment_μB_per_formula_unit": 2.69}, "without_it_on_the_same_k_points": {"sizes_of_spin_moments_μB": {"V": 1.49, "Cr": 2.8, "Co": 1.45}, "net_spin_moment_μB_per_formula_unit": 2.72}, "list_of_orders": [{"order": "the ground state's order (spins opposed in none of the Co–Cr pairs at 2.64 Å, all of the Cr–V pairs at 2.66 Å and none of the V–V pairs at 3.73 Å)", "energy_meV_per_magnetic_atom": -1.2}, {"order": "Cr opposed to V and Co (spins opposed in all of the Co–Cr pairs at 2.64 Å, all of the Cr–V pairs at 2.66 Å and none of the V–V pairs at 3.73 Å) (1.1 μB on V)", "energy_meV_per_magnetic_atom": 0}, {"order": "spins opposed in half of the Co–Cr pairs at 2.64 Å, all of the Cr–V pairs at 2.66 Å and half of the V–V pairs at 3.73 Å (0.8 μB on V and 2.2 μB on Cr)", "energy_meV_per_magnetic_atom": 47}]}, "structure": {"cell": {"a": 3.788, "b": 3.848, "c": 3.665}, "sites": [["V", "1a", 0, 0, 0], ["Cr", "1f", 0.5, 0.5, 0], ["Co", "1d", 0.5, 0, 0.5], ["Pt", "1g", 0, 0.5, 0.5]], "relaxed_in": "r²SCAN", "starting_structure": "a calculated one from the Alexandria database"}, "ground_state": {"method": "r²SCAN", "program": "dft", "energy_above_hull_meV_per_atom": 115}, "notes_on_the_results": {"notes": ["By their coarse meshes of k-points, the list's energies can be several meV off.", "The polarisation is averaged over about 0.1 eV, and is negative since it favours the minority spin.", "Spins are opposed in all of the Co–V pairs at 2.64 Å and in none of the Co–Cr pairs at 2.66 Å.", "This is the lowest state found from 15 collinear starts. The list's distances and energies, per V or Cr or Co atom, are from rougher runs with fewer k-points, on the structure relaxed from parallel spins. With the two compared states relaxed and with the full k-points, this state lies 8.6 meV per V or Cr or Co atom below the state that parallel spins led to. Some spins of a parallel start turned over by themselves, so there is no relaxed parallel state to compare with. The list leaves out further states, from +54 up."]}}